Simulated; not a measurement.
{"formula": "Ba2NdMoO6", "space_group": "C2/m", "property": "effective masses", "method": {"name": "r²SCAN+U without spin–orbit coupling or phonons, as the bare bands' conductivity masses, averaged over each edge's carriers at 300 K", "program": "Our DFT code and BoltzTraP2 26.3.1"}, "notes": ["A carrier's mass is the harmonic mean over directions.", "The distance to the next band is the least at one k-point, among the states within 0.1 eV of the edge.", "Real 4f levels, which are left out, can lie within the gap, and then take the place of a band edge.", "The moments are held in their order, which a real crystal may have lost at 300 K. Another order, even of nearly the same energy, can halve or double a heavy mass.", "Values are capped at 50 mₑ. A heavier mass is only rough, and the interpolation's noise can make it far too light.", "These masses can depend strongly on the U, and with the same U two codes differed by a quarter in one of our tests. Real carriers in such a crystal may hop as small polarons, which are left out.", "The remaining notes are on the crystal's structure and ground state.", "A measured crystal that otherwise matches it is reported with a distortion to a lower symmetry, which the calculated one lacks.", "Nd is calculated as trivalent, with its 4f electrons held in the core, so their moment and levels are left out. Its PAW file is pslibrary's, regenerated with an added f projector that was set by agreement with VASP.", "The gap in r²SCAN+U may be too narrow, but a U on Mo or W can also open a gap in a crystal that is really a metal.", "r²SCAN+U can choose the wrong magnetic order, or give one to a crystal that really has none.", "A U can give moments to a compound with one d electron that really has none, as it does the metal SrVO₃, and VO₂, whose ions really pair.", "With a U, an order of the d orbitals can distort a crystal far more than it really does."], "caution": "Some of these results are doubtful; see the notes after them.", "structure": {"cell": {"a": 8.408, "b": 8.701, "c": 5.994, "beta": 134.44}, "sites": [["Ba", "4g", 0, 0.2523, 0], ["Nd", "2c", 0, 0, 0.5], ["Mo", "2d", 0, 0.5, 0.5], ["O", "4h", 0, 0.2675, 0.5], ["O", "4i", 0.2328, 0, 0.4121], ["O", "4i", 0.3131, 0, 0.037]], "relaxed_in": "r²SCAN+U (U = 2.7 eV on Mo)", "starting_structure": "a calculated one from the Materials Project"}, "values": {"electron_mass_mₑ": 1.0, "electron_masses_by_direction_mₑ": {"along b": 0.7, "along a": 0.71, "normal to the ab plane": "over 50"}, "electron_density_of_states_mass_mₑ": 1.8, "effective_density_of_conduction_states_at_300_K_per_cm3": 6.2e+19, "distance_to_the_next_conduction_band_of_its_spin_eV": 0.18, "hole_mass_mₑ": 4.8, "hole_masses_by_direction_mₑ": {"along b": 3.3, "normal to the ab plane": 3.4, "along a": 39}, "hole_density_of_states_mass_mₑ": 9.4, "effective_density_of_valence_states_at_300_K_per_cm3": 7.3e+20, "distance_to_the_next_valence_band_of_its_spin_eV": 1.67}, "ground_state": {"method": "r²SCAN+U", "program": "our DFT code", "energy_above_hull_meV_per_atom": 5, "magnetic_order_without_4f_moments": "antiferromagnetic"}, "notes_on_the_results": {"notes": ["Electrons: 0.70 mₑ along b, 0.71 along a and 50 normal to the ab plane, with a harmonic mean of 1.05. Their density-of-states mass, with all bands and valleys, is 1.83 mₑ. At the edge's own wavevector, the next band of its spin lies 0.30 eV higher. Among the states within 0.1 eV of the edge, that vertical distance falls to about 0.18 eV.", "The magnetic cell is twice as large as the crystal's primitive cell. That folds the bands, so the next band can be the same one, brought from another wavevector.", "The remaining notes are on the crystal's structure and ground state.", "The crystal's relaxation began in space group I4/m with 10 atoms in the primitive cell, and didn't keep that symmetry."], "on_the_method": {"known_error": "We have no test on magnets or on bands as narrow as its holes', whose masses depend strongly on the functional and the U, and whose real carriers often hop as small polarons."}}, "run_times": {"this_property": ["Our DFT code, r²SCAN+U single point with band energies, 5 runs (20 atoms, 147 k-points, spin-polarised): from 30 s (bands at 57 k-points) to 57 s (bands at 320 k-points) on 16 vCPUs (AMD EPYC), summing to 4.2 min.", "BoltzTraP2, band interpolation and Boltzmann transport (20 atoms, 8 bands, 575 irreducible k-points): 5 s on 4 vCPUs (AMD EPYC).", "Together these used 68 vCPU-minutes."]}}